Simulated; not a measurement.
{"step": "(CH3)2NNH2* → CH3N(CH2)NH2* + H*", "covered_by": "PF3*, 4 in the cell, or 3.6 a nm²", "face": "Mo(110)", "about": "Part of a network of reactions for the thermal atomic layer deposition of Mo on itself. The slab was cut from the crystal at rev-vdW-DF2's lattice (a = 3.149 Å), and is 6.7 Å thick, with its lowest 50% of atoms held. In rev-vdW-DF2's tests of this slab with Cl, CO and an adatom, a finer k-mesh than the energies' moved an energy of adsorption by up to 0.03 eV (1.5%), a wider cell (where the site was the same) by 0.02 eV (0.8%), and more held layers by 0.02 eV (0.9%), where the percentages are of those energies' mean size. ", "method": "Plane-wave PAW DFT in our DFT code. rev-vdW-DF2 made the structures and vibrations, from starts that learned potentials proposed, and r²SCAN+rVV10, optB88-vdW and RPBE are single points on those structures. optB88-vdW is close kin to rev-vdW-DF2, so their agreement shows little. RPBE has no dispersion, so it binds large fragments too weakly, to the slab and to each other. A star marks what is adsorbed. Energies are electronic, with no zero-point energy unless they say so. PET-MAD ran with D3 dispersion. The slab is Mo64, with its lowest 32 atoms held, in a cell of 1.12 nm² by 25 Å, with a dipole correction. Its k-mesh is 2×2 shifted for structures and 3×3 for energies, which are extrapolated from a Gaussian smearing of 0.2 eV. Each energy had a search for lower electronic states. rev-vdW-DF2's also tested for a magnet, and the other methods have spin only where it found one. In a bond or a structure the slab's atoms are marked (s) and the layer's (l), and z is from the slab's highest atom under the layer alone. Atoms count as bonded within 1.22 times the sum of their covalent radii plus 0.1 Å, and hollows of different stacking aren't told apart. Wavenumbers are with the slab held still, so by the reduced mass the stretch of a bond to one of its atoms is too low, by up to about half where that atom is much the lighter. The layer is held still too, so the stretch of a heavy atom's bond to one of its light atoms can be several times too low. The layer's copies are spectators, and whatever the equation names is added to them. Every structure has that same count, which stay whole on the slab but are arranged anew, and its energy is taken against the layer alone, as its own search arranged it, which needn't be the lowest way. What is added can squeeze the spectators into the rest of a small cell, which can cost more than on a wide face at this coverage. Only a metal atom that is added, bare or in a complex, may bond to spectators, and not if one of its ligands is their like. Any other bond to one counts as another species, and so as another step. Whether such a layer would form, or last at a process's temperature, isn't tested here. Each reactant and product is at its lowest found, in a cell of its own with the whole layer.", "the_layer_alone_in_rev-vdW-DF2": {"copies_by_their_bonds": {"P to 2 Mo": 4}}, "search": "The learned potential PET-MAD began 18 scans and 40 guesses with the bonds half made, tried tops in 112 further arrangements of the spectators, and refined the lowest. DFT tried 3 of its lowest paths, and a lower one may exist. Moves between sites, of the spectators too, are taken to be faster than the step.", "known_errors": ["Against 15 barriers of small molecules on Ru, Rh, Ir and NiAl, derived from measurements (three are those of functionals that match molecular beams, one of them RPBE), the mean absolute error was 0.41 eV (46% of the mean size) in rev-vdW-DF2, 0.50 (55%) in r²SCAN+rVV10, 0.35 (39%) in optB88-vdW and 0.16 (18%) in RPBE. On average rev-vdW-DF2 put the 7 from the gas 0.56 eV (77%) too low, the 5 splittings on the surface 0.29 eV (31%) too low and the 3 recombinations 0.28 eV (22%) too high. In rev-vdW-DF2, 29 differences between them of over 0.2 eV (0.87 on average) were 58% off, and 86% had the right sign. So rev-vdW-DF2 missed our pass mark (0.2 eV and 25%, with differences under 50% off and 85% right in sign). RPBE met it. Trends between faces are barely tested. No measured case had a halogen, a precursor or a large ligand, or was on Mo or a silicide.", "That check is of clean faces. Among spectators only two values were checked, water's binding among O on Ru and CO's barrier to burning among O on Rh (with 0.44 of a layer, against the measured 0.5), and the mean absolute error was 0.18 eV (20% of the mean size) in rev-vdW-DF2, 0.33 (37%) in r²SCAN+rVV10, 0.18 (21%) in optB88-vdW and 0.27 (30%) in RPBE. These are too few for a pass.", "A lower arrangement may exist. A fragment that is no step's reactant has seldom had such a start.", "Of 161 random states and tops on covered faces, a search twice as long from another seed found one lower by over 0.1 eV for 29 (18%), by 1.12 eV at most, and only a higher one for 25. It found one for 1 of the 2 that had none.", "In 14 random cases with no spin in the narrower cells, VASP's r²SCAN+rVV10 gave the saddles' heights over their two ends within 0.008 eV of this program's on average (1.0% of their mean size), and 0.04 eV at worst."], "outcome": "The top is a saddle that was converged on DFT's forces, with a negative curvature along its mode. DFT relaxations from its two sides gave the structures before and after it. Those could stop at 0.05 eV/Å, so either may be a shelf and no true minimum.", "top_above_the_reactants_eV": {"covered": {"rev-vdW-DF2": 0.63, "r²SCAN+rVV10": 0.66, "optB88-vdW": 0.72, "RPBE": 0.7, "range": "0.09 eV, 13% of their mean size (0.09 eV without RPBE)"}, "clean": {"rev-vdW-DF2": 0.5, "r²SCAN+rVV10": 0.52, "optB88-vdW": 0.58, "RPBE": 0.63}}, "top_above_the_free_molecule_eV": {"covered": {"rev-vdW-DF2": -1.59, "r²SCAN+rVV10": -1.74, "optB88-vdW": -1.61, "RPBE": 0.02, "range": "1.76 eV, 142% of their mean size (0.15 eV without RPBE)", "signs": "too near zero to tell"}, "clean": {"rev-vdW-DF2": -1.28, "r²SCAN+rVV10": -1.46, "optB88-vdW": -1.22, "RPBE": 0.02}}, "rise_of_the_top_from_the_clean_face_eV": {"rev-vdW-DF2": -0.31, "r²SCAN+rVV10": -0.28, "optB88-vdW": -0.39, "RPBE": 0.0, "range": "0.39 eV, 159% of their mean size (0.11 eV without RPBE)", "signs": "too near zero to tell"}, "rates": {"about": "By transition-state theory, at kT/h over the highest in free energy of the top and the two sides, with no tunnelling, diffusion or count of equivalent paths. Where two fragments meet, a constant is per site, and is to be multiplied by both coverages. The adsorbate's atoms vibrate harmonically on a rigid slab, with imaginary modes and those under 50 cm⁻¹ raised to that, which understates the entropy of what is loosely bound. They leave out the layer's own vibrations and the entropy of its arrangements. The products apart have no energy here, so no rise to them is counted.", "°C": [200, 300, 400], "forward": {"rev-vdW-DF2_zero_point_change_to_the_top_eV": -0.16, "rev-vdW-DF2_prefactor_over_the_top_at_300_°C_per_s": "3.4e+12", "log10_rate_constant_per_s": {"rev-vdW-DF2": [7.5, 8.4, 9.1], "r²SCAN+rVV10": [7.1, 8.1, 8.8], "optB88-vdW": [6.5, 7.6, 8.4], "RPBE": [6.7, 7.8, 8.5], "range": [1.0, 0.8, 0.7], "range_without_RPBE": [1.0, 0.8, 0.7]}}, "from_the_gas": {"about": "Of an ideal gas that is trapped at every collision, and then either leaves or takes this step, on 15 sites a nm². It assumes a free way to where the path begins, which may be a ready hole in the layer, so the real chance may be orders of magnitude lower.", "collisions_per_site_and_s_at_10_Pa": [10000.0, 9500.0, 8700.0], "log10_chance_per_collision_if_the_way_in_is_free": {"rev-vdW-DF2": [0.0, 0.0, 0.0], "r²SCAN+rVV10": [0.0, 0.0, 0.0], "optB88-vdW": [0.0, 0.0, 0.0], "RPBE": [-5.6, -5.5, -5.5], "range": [5.6, 5.5, 5.5], "range_without_RPBE": [0.0, 0.0, 0.0]}}}, "in_rev-vdW-DF2": {"apart": {"(CH3)2NNH2*": "N to 1 Mo (×2)", "H*": "H to 3 Mo"}, "along_the_path": {"before": {"eV_against_the_top_on_the_structures_mesh": -0.6, "parting_C6–H9_Å": 1.11, "bonded": "N to 1 Mo (×2)"}, "top": {"eV_against_the_top_on_the_structures_mesh": 0.0, "parting_C6–H9_Å": 1.47, "bonded": "N to 1 Mo (×2); C to 1 Mo; H to 1 Mo"}, "after": {"eV_against_the_top_on_the_structures_mesh": -0.79, "parting_C6–H9_Å": 2.39, "bonded": "N to 1 Mo (×2); C to 1 Mo; H to 3 Mo"}}, "at_the_top": {"bonds_to_the_slab_Å": {"N5–Mo(s)": [2.37], "C6–Mo(s)": [2.4], "H9–Mo(s)": [1.81], "N10–Mo(s)": [2.25]}, "own_bonds_Å": {"C1–N5": 1.49, "N5–C6": 1.47, "N5–N10": 1.47}, "bader_charge_e": -0.14, "bader_charges_e": {"C1": 0.27, "N5": -0.7, "C6": 0.07, "N10": -0.76}, "work_function_eV": {"the_layer_alone": 5.43, "with_it": 4.77}, "wavenumbers_cm-1": "1077i 131 133 168 191 274 305 327 461 473 525 604 623 766 791 932 993 1084 1097 1134 1157 1209 1303 1390 1407 1430 1445 1575 1747 2907 2924 2994 3028 3096 3222 3329", "to_the_nearest_spectators_Å": ["H11–F(l) 1.91", "H3–F(l) 2.32", "H2–F(l) 2.44"], "structure_Å": "C1 0.00 0.00 3.47; H2 -0.06 1.09 3.37; H3 -1.01 -0.42 3.57; H4 0.60 -0.27 4.36; N5 0.63 -0.57 2.26; C6 0.69 -2.04 2.31; H7 -0.32 -2.43 2.46; H8 1.32 -2.40 3.15; H9 1.80 -2.34 1.40; N10 2.02 -0.09 2.17; H11 2.02 0.88 2.52; H12 2.62 -0.64 2.81; Mo(s) -0.19 -0.08 0.09; Mo(s) 0.71 -2.68 -0.01; Mo(s) 2.59 -0.13 0.00; F(l) 2.64 2.63 2.97; F(l) -3.09 -1.37 3.23; F(l) -1.29 3.13 2.83"}}, "doubts": ["The barrier to getting through the layer from the gas has no estimate here, and may be what limits this step."], "run_times": ["a search for a fragment's layers with the learned potential PET-MAD (100 atoms): 1,724 s on 16 vCPUs (AMD EPYC).", "anneals by molecular dynamics, and relaxations with a learned potential, and not DFT (80 atoms): 136 s on one shared H100.", "relaxations with a learned potential, and not DFT (80 atoms): 2 s on one shared H100.", "rev-vdW-DF2 relaxation of a slab in our DFT code, 4 runs (80 atoms): 126 to 213 s each on 16 vCPUs (AMD EPYC).", "rev-vdW-DF2 single point on a slab in our DFT code, with a search for lower electronic states, 4 runs (80 to 92 atoms): 33 to 426 s each on 16 vCPUs (AMD EPYC).", "a search for a fragment's poses with the learned potential PET-MAD (76 atoms): 251 s on 16 vCPUs (AMD EPYC).", "a search for a step's saddles with the learned potential PET-MAD, 2 runs (76 to 92 atoms): 519 to 1,660 s each on 16 vCPUs (AMD EPYC).", "a search for a fragment's poses among spectators with the learned potential PET-MAD (92 atoms): 482 s on 16 vCPUs (AMD EPYC).", "rev-vdW-DF2 search for a saddle and its ends in our DFT code, with the learned potential PET-MAD choosing the steps (92 atoms): 740 s on 16 vCPUs (AMD EPYC).", "r²SCAN+rVV10 single point on a slab in our DFT code, with a search for lower electronic states, 2 runs (80 to 92 atoms): 170 to 241 s each on 16 vCPUs (AMD EPYC).", "optB88-vdW single point on a slab in our DFT code, with a search for lower electronic states, 2 runs (80 to 92 atoms): 57 to 75 s each on 16 vCPUs (AMD EPYC).", "RPBE single point on a slab in our DFT code, with a search for lower electronic states, 2 runs (80 to 92 atoms): 43 to 65 s each on 16 vCPUs (AMD EPYC).", "rev-vdW-DF2 force constants of an adsorbate by finite differences in our DFT code, 2 runs (92 atoms): 786 to 895 s each on 16 vCPUs (AMD EPYC, Intel Xeon)."]}